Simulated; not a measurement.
{"formula": "KFeSe2", "space_group": "C2/c", "property": "magnetic ground state among collinear orders", "method": {"name": "r²SCAN+rVV10", "program": "dft", "known_error": "On insulators without a U in our tests, it told rightly whether a magnet has a net moment or is an antiferromagnet in 124 of 135, missed measured ordered moments by 0.4 μB on average, and gave an order to 9 of 22 that really have none. Its competing phases and elements may have used one too. Put on one zero, their energies agreed within 0.13 meV per atom in nine of ten, but about one magnetic run in fifty ended in another state."}, "notes": ["The moments are spins alone, and a site's is that within a sphere whose radius is about 0.4 of its atom's shortest bond.", "Without a U, the gap in r²SCAN+rVV10 of a compound with moments on an open d shell can be several times too narrow."], "caution": "Some of these results are doubtful; see the notes after them.", "structure": {"cell": {"a": 7.244, "b": 11.594, "c": 5.636, "beta": 113.94}, "sites": [["K", "4e", 0, 0.1382, 0.25], ["Fe", "4e", 0, 0.5037, 0.25], ["Se", "8f", 0.2027, 0.3855, 0.1116]], "relaxed_in": "r²SCAN+rVV10", "starting_structure": "a calculated one from the Materials Project"}, "values": {"magnetic_order": "antiferromagnetic", "kind_of_order_is_decided_in_this_method": true, "net_moment_μB_per_formula_unit": 0.0, "site_moments_μB": {"Fe": [3.31, -3.31]}, "list_of_orders": [{"order": "the ground state's order (spins opposed in all of the Fe–Fe pairs at 2.82 Å, all at 6.62 Å and all at 6.74 Å)", "energy_meV_per_magnetic_atom": -508}, {"order": "spins opposed in all of the Fe–Fe pairs at 2.82 Å, all at 6.62 Å and none at 6.74 Å", "energy_meV_per_magnetic_atom": -506}, {"order": "spins opposed in all of the Fe–Fe pairs at 2.82 Å, none at 6.62 Å and half at 6.74 Å", "energy_meV_per_magnetic_atom": -491}, {"order": "spins opposed in half of the Fe–Fe pairs at 2.82 Å, half at 6.62 Å and half at 6.74 Å", "energy_meV_per_magnetic_atom": -189}, {"order": "parallel spins", "energy_meV_per_magnetic_atom": 0}]}, "measured": ["The measured ordered moment of its Fe atoms is 3 ± 0.2 μB (quoted by Li et al., Physical Review B, 2021). The order that was measured isn't listed here, so this moment says nothing for or against the calculated order.", "An ordered moment that is measured by neutrons includes the orbital part, and in an antiferromagnet is lowered by zero-point fluctuations of the spins, while a calculated one is the spin within a sphere."], "ground_state": {"method": "r²SCAN+rVV10", "program": "dft", "energy_above_hull_meV_per_atom": 0}, "notes_on_the_results": {"notes": ["By their coarse meshes of k-points, the list's energies can be several meV off.", "Spins are opposed in all of the Fe–Fe pairs at 2.82 Å. The spins form alternating (001) layers, 2.6 Å apart.", "This is the lowest state found from 19 collinear starts. The list's distances and energies, per Fe, are from rougher runs with fewer k-points, on one structure close to the final one. With the two compared states relaxed and with the full k-points, this state lies 489 meV per Fe below parallel spins. The list leaves out further states, from +78 up. In the list, the state at 0 is a metal.", "Parallel spins stay a metal, where this order has a gap. They may have missed a filling of the orbitals that would give them one too, so the difference between the two may not be a coupling of the spins."]}}